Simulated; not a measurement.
{"formula": "YbPb3", "space_group": "Pm-3m", "property": "electric field gradients and quadrupole couplings", "method": {"name": "r²SCAN", "program": "dft", "known_error": "In our tests on 74 crystals, 83 quadrupole couplings of various elements lay typically 10% from the measured ones, and within 25% four times in five, though small ones can be far off."}, "notes": ["The gradients are for atoms at rest. Vzz is the tensor's principal value of largest size.", "Spin–orbit coupling is left out, which can move the gradients at and beside Yb and Pb. In our tests it moved some heavy elements' by next to nothing, and Bi's in Bi₂Se₃ by over half.", "We haven't compared a gradient at Pb with measurement, so the known error doesn't cover it.", "The remaining notes are on the crystal's structure and ground state.", "r²SCAN binds trivalent Yb too weakly, by about 0.6 eV for each Yb atom beyond its usual error, and divalent YbCl₂ by 0.4, in our tests against measurement. It also puts Yb's filled 4f levels too high, which narrows the gap of a compound of divalent Yb or closes it."], "caution": "The crystal's structure or ground state is in some doubt; see the notes after the results.", "structure": {"cell": {"a": 4.866}, "sites": [["Yb", "1a", 0, 0, 0], ["Pb", "3c", 0, 0.5, 0.5]], "relaxed_in": "r²SCAN", "starting_structure": "a measured one from the Crystallography Open Database"}, "values": {"sites": {"Yb": {"Vzz_1e21_V_per_m2": 0.0}, "Pb": {"Vzz_1e21_V_per_m2": 30.1, "asymmetry": 0.0, "Vzz_axis": "along ⟨100⟩"}}}, "ground_state": {"method": "r²SCAN", "program": "dft", "energy_above_hull_meV_per_atom": 0, "magnetic_order": "none"}, "notes_on_the_results": {"notes": ["Among the atoms of Pb, Vzz lies along 3 different directions.", "By Löwdin's projections, Pb's p orbital along the axis of Vzz holds 0.66 electrons, and the two across it 0.86 each on average. These counts move charge from anions to cations, so they compare only between sites with like neighbours, and to about 0.03 electron. In our tests an imbalance of under 0.2 electron followed the gradient poorly.", "The remaining notes are on the crystal's structure and ground state.", "Spin–orbit coupling takes the ground state's density of states at the Fermi level from 0.27 to 0.59 per eV per atom. So large a change may come from a sharp peak, and is then unreliable."]}, "run_times": {"this_property": ["r²SCAN single point with electric field gradients, 2 runs (4 atoms): 22 s (3,456 k-points) and 36 s (8,192 k-points) on 4 vCPUs (AMD EPYC).", "r²SCAN single point (4 atoms, 2,048 k-points): 15 s on 4 vCPUs (AMD EPYC).", "Together these used 4.9 vCPU-minutes."]}}